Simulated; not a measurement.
{"formula": "Li2Rh2GeO6", "space_group": "C2/m", "property": "electric field gradients and quadrupole couplings", "method": {"name": "r²SCAN", "program": "dft", "known_error": "In our tests on 74 crystals, 83 quadrupole couplings of various elements lay typically 10% from the measured ones, and within 25% four times in five, though small ones can be far off."}, "notes": ["The gradients are for atoms at rest. Vzz is the tensor's principal value of largest size. A coupling is the size of eQVzz/h, for the isotope's tabulated quadrupole moment Q (Stone, IAEA, INDC(NDS)-0833, 2021). A site's number counts its element's sites in the structure's order.", "The remaining notes are on the crystal's structure and ground state.", "In our tests on compounds of Rh, Ir, Pd, Pt or Au with oxygen or a halogen, the gap in r²SCAN was typically 30 to 50% narrower than HSE06's, which may itself be too wide."], "caution": "Some of these results are doubtful; see the notes after them.", "values": {"sites": {"Li": {"Vzz_1e21_V_per_m2": 0.077, "asymmetry": 0.3, "Vzz_axis": "at 52° to its shortest bond (to O)", "isotope": "7Li", "quadrupole_coupling_size_MHz": 0.074, "highest_NQR_line_MHz": 0.038}, "Rh": {"Vzz_1e21_V_per_m2": 2.01, "asymmetry": 0.57}, "Ge": {"Vzz_1e21_V_per_m2": -6.73, "asymmetry": 0.87, "isotope": "73Ge", "quadrupole_coupling_size_MHz": 31.9, "highest_NQR_line_MHz": 4.98}, "O1": {"Vzz_1e21_V_per_m2": -4.03, "asymmetry": 0.99, "isotope": "17O", "quadrupole_coupling_size_MHz": 2.49, "highest_NQR_line_MHz": 0.66}, "O2": {"Vzz_1e21_V_per_m2": -4.75, "asymmetry": 0.25, "isotope": "17O", "quadrupole_coupling_size_MHz": 2.94, "highest_NQR_line_MHz": 0.87}}}, "structure": {"cell": {"a": 5.178, "b": 8.931, "c": 5.096, "beta": 110.12}, "sites": [["Li", "4g", 0, 0.1715, 0], ["Rh", "4h", 0, 0.3348, 0.5], ["Ge", "2c", 0, 0, 0.5], ["O", "4i", 0.2305, 0, 0.2834], ["O", "8j", 0.2301, 0.163, 0.7151]], "relaxed_in": "r²SCAN", "starting_structure": "a calculated one from the Alexandria database"}, "ground_state": {"method": "r²SCAN", "program": "dft", "energy_above_hull_meV_per_atom": 48, "magnetic_order": "none"}, "notes_on_the_results": {"notes": ["Where the asymmetry is near 1, Vzz's sign and axis say little."]}, "run_times": {"this_property": ["r²SCAN single point with electric field gradients (11 atoms, 392 k-points): 21 s on 4 vCPUs (Intel Xeon)."]}}